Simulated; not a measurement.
{"formula": "Rh2PtSn", "space_group": "P4/mmm", "property": "plasma frequency and Fermi velocity", "method": {"name": "r²SCAN", "program": "The DFT code and BoltzTraP2 26.3.1", "known_error": "In our tests on 28 metals, its plasma frequencies missed the measured ones by 13% in the median and were mostly too high, most of all in the magnets Fe and FeSn, at 1.7 and 2.6 times the measured."}, "notes": ["BoltzTraP2 interpolated the bands from 294 irreducible k-points. The sums over the Fermi surface are at 300 K, without spin–orbit coupling. The plasma frequency is Drude's, unscreened. All electrons are taken to have one mean free path λ, which isn't calculated. Correlations that make electrons heavier are left out."], "structure": {"cell": {"a": 4.003, "c": 3.86}, "sites": [["Rh", "2e", 0, 0.5, 0.5], ["Pt", "1a", 0, 0, 0], ["Sn", "1c", 0.5, 0.5, 0]], "relaxed_in": "r²SCAN", "starting_structure": "a calculated one from the Alexandria database"}, "values": {"plasma_frequency_eV": 4.76, "rms_fermi_velocity_1e5_m_per_s": 4.27, "resistivity_times_mean_free_path_1e-16_ohm_m2": 9.62, "lowest_plasma_frequency_eV": 4.56, "highest_plasma_frequency_eV": 5.15, "resistivity_times_mean_free_path_along_best_axis_1e-16_ohm_m2": 8.51, "resistivity_times_mean_free_path_along_worst_axis_1e-16_ohm_m2": 10.3}, "ground_state": {"method": "r²SCAN", "program": "dft", "energy_above_hull_meV_per_atom": 6, "magnetic_order": "none"}, "notes_on_the_results": {"notes": ["The plasma frequency is 4.56 eV in the ab plane and 5.15 along c, with a root mean square of 4.76. On their own k-mesh, these sums have 0.74 states per eV and atom at the Fermi level.", "The resistivity times λ is 10.3 × 10⁻¹⁶ Ω m² in the ab plane and 8.51 along c, with a harmonic mean of 9.62."]}, "run_times": {"this_property": ["r²SCAN single point with band energies, 3 runs (4 atoms, 686 k-points): from 10 s (bands at 294 k-points) to 13 s (bands at 320 k-points) on 4 vCPUs (AMD EPYC), summing to 34 s.", "BoltzTraP2, band interpolation and Boltzmann transport, 2 runs (4 atoms): 5 s (6 bands, 120 irreducible k-points) and 5 s (7 bands, 294 irreducible k-points) on 4 vCPUs (AMD EPYC).", "Together these used 2.9 vCPU-minutes."]}}